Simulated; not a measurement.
{"formula": "C14H16CuF6N8O6S2", "space_group": "P-1", "property": "magnetic ground state among collinear orders", "method": {"name": "r²SCAN+rVV10", "program": "dft", "known_error": "On insulators without a U in our tests, it told rightly whether a magnet has a net moment or is an antiferromagnet in 124 of 135, missed measured ordered moments by 0.4 μB on average, and gave an order to 9 of 22 that really have none. Its competing phases and elements may have used any of our builds. Put on one zero, their energies agreed within 0.13 meV per atom in nine of ten, but about one magnetic run in fifty ended in another state."}, "notes": ["The moments are spins alone, and a site's is that within a sphere whose radius is about 0.4 of its atom's shortest bond.", "A label such as N1 counts that element's sites, in the structure's order.", "Without a U, the gap in r²SCAN+rVV10 of a compound with moments on an open d shell can be several times too narrow."], "caution": "Some of these results are doubtful; see the notes after them.", "structure": {"cell": {"a": 8.231, "b": 8.637, "c": 9.546, "alpha": 111.93, "beta": 92.03, "gamma": 116.87}, "sites": [["Cu", "1a", 0, 0, 0], ["C", "2i", 0.0723, 0.9185, 0.6809], ["C", "2i", 0.1713, 0.0104, 0.5936], ["C", "2i", 0.2444, 0.2049, 0.687], ["C", "2i", 0.2841, 0.6135, 0.3792], ["C", "2i", 0.4297, 0.2309, 0.1083], ["C", "2i", 0.4239, 0.7784, 0.8237], ["C", "2i", 0.4877, 0.0592, 0.2027], ["O", "2i", 0.034, 0.3235, 0.1261], ["O", "2i", 0.074, 0.6439, 0.1953], ["O", "2i", 0.3144, 0.5702, 0.0973], ["N", "2i", 0.0845, 0.0486, 0.8188], ["N", "2i", 0.1908, 0.2219, 0.8203], ["N", "2i", 0.2633, 0.0854, 0.0955], ["N", "2i", 0.302, 0.9832, 0.1543], ["H", "2i", -0.0049, 0.7674, 0.6532], ["H", "2i", 0.1837, 0.9439, 0.4772], ["H", "2i", 0.2191, 0.3457, 0.914], ["H", "2i", 0.1976, 0.8582, 0.1513], ["H", "2i", 0.3273, 0.3307, 0.6683], ["H", "2i", 0.2749, 0.6845, 0.8019], ["H", "2i", 0.4365, 0.3345, 0.0683], ["H", "2i", 0.4577, 1.0085, 0.7504], ["S", "2i", 0.1631, 0.5281, 0.1767], ["F", "2i", 0.1605, 0.5922, 0.4676], ["F", "2i", 0.3675, 0.5143, 0.3876], ["F", "2i", 0.4146, 0.8002, 0.438]], "relaxed_in": "r²SCAN+rVV10", "starting_structure": "a measured one from the Crystallography Open Database"}, "values": {"magnetic_order": "ferromagnetic", "kind_of_order_is_decided_in_this_method": false, "net_moment_μB_per_formula_unit": 1.0, "magnetisation_T": 0.021, "site_moments_μB": {"Cu": 0.68, "N1": 0.05, "N3": 0.05}}, "ground_state": {"method": "r²SCAN+rVV10", "program": "dft", "energy_above_hull_meV_per_atom": 304}, "notes_on_the_results": {"notes": ["Its volume ends 8% smaller than in the measured structure from which it began. The calculation leaves out thermal and zero-point expansion.", "The magnetic order is undecided, since the lowest states are too close to rank with confidence. One of them has opposed spins and no net moment, and the values are for another. The spins lie 8.2 Å or more apart and hardly couple, so they would be paramagnetic at all but the lowest temperatures.", "This is the lowest state found from nine collinear starts. With the full k-points, and relaxed only where that promised a gain, the best other state, in which the share of Cu–Cu pairs that are opposed is none at 8.23 Å, none at 8.64 Å and all at 9.55 Å, lies within 0.1 meV per Cu of it."]}}